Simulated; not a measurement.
{"formula": "Li2Cd2TeO6", "space_group": "C2/m", "property": "band gap", "method": {"name": "HSE06, without phonons or spin–orbit coupling, but for the values that name the coupling", "program": "dft", "known_error": "In our tests on 31 oxides and halides of Zn, Cd, Ga, In, Ge, Sn or Sb, HSE06's gap was nearly always narrower than the measured one, by 0.55 eV on average."}, "notes": ["The change that spin–orbit coupling makes to the gap is from HSE06 made self-consistent with it.", "Coordinates of k are in the reciprocal axes of the conventional cell."], "structure": {"cell": {"a": 5.664, "b": 9.715, "c": 5.231, "beta": 104.92}, "sites": [["Li", "4g", 0, 0.1348, 0], ["Cd", "4h", 0, 0.3372, 0.5], ["Te", "2c", 0, 0, 0.5], ["O", "4i", 0.2191, 0, 0.2714], ["O", "8j", 0.1884, 0.1447, 0.719]], "relaxed_in": "r²SCAN", "starting_structure": "a calculated one from the Alexandria database"}, "values": {"band_gap_eV": 3.4, "gap_type": "indirect", "valence_top_at": "zone-boundary point k = (0, 1, 0)", "conduction_bottom_at": "Γ", "least_direct_gap_eV": 3.68, "least_direct_gap_at": "Γ", "band_gap_with_spin_orbit_eV": 3.4, "least_direct_gap_with_spin_orbit_eV": 3.68}, "ground_state": {"method": "r²SCAN", "program": "dft", "energy_above_hull_meV_per_atom": 67, "band_gap_eV": 2.34, "band_gap_with_spin_orbit_eV": 2.34, "magnetic_order": "none"}, "run_times": {"this_property": ["HSE06 single point with band energies (11 atoms, 80 k-points, bands at 5 k-points): 26 s on 16 vCPUs (Intel Xeon).", "HSE06 single point (11 atoms, 24 k-points): 10 s on 16 vCPUs (Intel Xeon).", "HSE06+SOC single point (11 atoms, 24 k-points): 23 s on 16 vCPUs (AMD EPYC).", "Together these used 16 vCPU-minutes."]}}